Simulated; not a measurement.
{"formula": "C7H6N6O2", "space_group": "P-1", "property": "electric field gradients and quadrupole couplings", "method": {"name": "r²SCAN+rVV10", "program": "dft", "known_error": "In our tests on 74 crystals, 83 quadrupole couplings of various elements lay typically 10% from the measured ones, and within 25% four times in five, though small ones can be far off."}, "notes": ["The gradients are for atoms at rest. Vzz is the tensor's principal value of largest size. A coupling is the size of eQVzz/h, for the isotope's tabulated quadrupole moment Q (Stone, IAEA, INDC(NDS)-0833, 2021). A site's number counts its element's sites in the structure's order.", "Our tests had no ²H, and no ¹⁴N in a molecule. Where water or a CH₃, NH₃ or NH₄ group turns, a measured coupling is an average, and can be far smaller.", "The remaining notes are on the crystal's structure and ground state.", "In a crystal of molecules, the gap in r²SCAN+rVV10 was typically 35 to 45% narrower than by G₀W₀ in our tests."], "caution": "Some of these results are doubtful; see the notes after them.", "structure": {"cell": {"a": 7.797, "b": 7.756, "c": 8.447, "alpha": 70.5, "beta": 72.28, "gamma": 60.77}, "sites": [["C", "2i", 0.0266, 0.1937, 0.1721], ["C", "2i", 0.0251, 0.1052, 0.7418], ["C", "2i", 0.0792, 0.9049, 0.8308], ["C", "2i", 0.1267, 0.7923, 0.3548], ["C", "2i", 0.1829, 0.0905, 0.2643], ["C", "2i", 0.2323, 0.8917, 0.3582], ["C", "2i", 0.3583, 0.3171, 0.1377], ["H", "2i", 0.0149, 0.6491, 0.8935], ["H", "2i", 0.1611, 0.6379, 0.4256], ["H", "2i", 0.2025, 0.8284, 0.8996], ["H", "2i", 0.3251, 0.2741, 0.9244], ["H", "2i", 0.3517, 0.8172, 0.432], ["H", "2i", 0.4276, 0.4424, 0.8934], ["O", "2i", 0.054, 0.397, 0.7106], ["O", "2i", 0.2821, 0.1108, 0.8172], ["N", "2i", 0.1276, 0.2118, 0.7555], ["N", "2i", 0.2891, 0.1932, 0.2659], ["N", "2i", 0.3307, 0.1867, 0.4145], ["N", "2i", 0.3475, 0.3637, 0.9727], ["N", "2i", 0.4175, 0.3019, 0.3755], ["N", "2i", 0.4389, 0.3859, 0.2065]], "relaxed_in": "r²SCAN+rVV10", "starting_structure": "a measured one from the Crystallography Open Database"}, "values": {"sites": {"C1": {"Vzz_1e21_V_per_m2": 2.71, "asymmetry": 0.22}, "C2": {"Vzz_1e21_V_per_m2": -2.99, "asymmetry": 0.75}, "C3": {"Vzz_1e21_V_per_m2": 3.35, "asymmetry": 0.25}, "C4": {"Vzz_1e21_V_per_m2": 3.52, "asymmetry": 0.29}, "C5": {"Vzz_1e21_V_per_m2": -3.25, "asymmetry": 0.09}, "C6": {"Vzz_1e21_V_per_m2": 2.95, "asymmetry": 0.33}, "C7": {"Vzz_1e21_V_per_m2": -1.82, "asymmetry": 0.48}, "H1": {"Vzz_1e21_V_per_m2": 2.84, "asymmetry": 0.06, "isotope": "2H", "quadrupole_coupling_size_MHz": 0.196, "highest_NQR_line_MHz": 0.15}, "H2": {"Vzz_1e21_V_per_m2": 2.8, "asymmetry": 0.04, "isotope": "2H", "quadrupole_coupling_size_MHz": 0.193, "highest_NQR_line_MHz": 0.147}, "H3": {"Vzz_1e21_V_per_m2": 2.86, "asymmetry": 0.05, "isotope": "2H", "quadrupole_coupling_size_MHz": 0.198, "highest_NQR_line_MHz": 0.151}, "H4": {"Vzz_1e21_V_per_m2": 3.33, "asymmetry": 0.17, "isotope": "2H", "quadrupole_coupling_size_MHz": 0.23, "highest_NQR_line_MHz": 0.183}, "H5": {"Vzz_1e21_V_per_m2": 2.68, "asymmetry": 0.07, "isotope": "2H", "quadrupole_coupling_size_MHz": 0.185, "highest_NQR_line_MHz": 0.142}, "H6": {"Vzz_1e21_V_per_m2": 2.82, "asymmetry": 0.21, "isotope": "2H", "quadrupole_coupling_size_MHz": 0.195, "highest_NQR_line_MHz": 0.156}, "O1": {"Vzz_1e21_V_per_m2": -22.4, "asymmetry": 0.64, "isotope": "17O", "quadrupole_coupling_size_MHz": 13.8, "highest_NQR_line_MHz": 3.89}, "O2": {"Vzz_1e21_V_per_m2": -21.2, "asymmetry": 0.78, "isotope": "17O", "quadrupole_coupling_size_MHz": 13.1, "highest_NQR_line_MHz": 3.6}, "N1": {"Vzz_1e21_V_per_m2": -2.58, "asymmetry": 0.16, "Vzz_axis": "at 60° to its shortest bond (to O)", "isotope": "14N", "quadrupole_coupling_size_MHz": 1.27, "highest_NQR_line_MHz": 1.01}, "N2": {"Vzz_1e21_V_per_m2": -8.04, "asymmetry": 0.28, "Vzz_axis": "at 87° to its shortest bond (to C)", "isotope": "14N", "quadrupole_coupling_size_MHz": 3.97, "highest_NQR_line_MHz": 3.26}, "N3": {"Vzz_1e21_V_per_m2": -8.67, "asymmetry": 0.97, "Vzz_axis": "at 42° to its shortest bond (to N)", "isotope": "14N", "quadrupole_coupling_size_MHz": 4.29, "highest_NQR_line_MHz": 4.25}, "N4": {"Vzz_1e21_V_per_m2": -8.11, "asymmetry": 0.49, "Vzz_axis": "at 82° to the line to its nearest atom, an H", "isotope": "14N", "quadrupole_coupling_size_MHz": 4.01, "highest_NQR_line_MHz": 3.5}, "N5": {"Vzz_1e21_V_per_m2": -9.58, "asymmetry": 0.34, "Vzz_axis": "at 53° to its shortest bond (to N)", "isotope": "14N", "quadrupole_coupling_size_MHz": 4.73, "highest_NQR_line_MHz": 3.95}, "N6": {"Vzz_1e21_V_per_m2": 7.39, "asymmetry": 0.78, "Vzz_axis": "at 47° to its shortest bond (to C)", "isotope": "14N", "quadrupole_coupling_size_MHz": 3.65, "highest_NQR_line_MHz": 3.45}}}, "ground_state": {"method": "r²SCAN+rVV10", "program": "dft", "energy_above_hull_meV_per_atom": 404, "magnetic_order": "none"}, "notes_on_the_results": {"notes": ["By Löwdin's projections, N3's p orbital along the axis of Vzz holds 1.46 electrons, and the two across it 1.06 each on average; N4's p orbital along the axis of Vzz holds 1.69 electrons, and the two across it 1.29 each on average; N5's p orbital along the axis of Vzz holds 1.49 electrons, and the two across it 1.04 each on average. These counts move charge from anions to cations, so they compare only between sites with like neighbours, and to about 0.03 electron. In our tests such counts followed large changes of a gradient, but not always those of about 10%.", "Where the asymmetry is near 1, Vzz's sign and axis say little.", "The remaining notes are on the crystal's structure and ground state.", "Its volume ends 7% smaller than in the measured structure from which it began. The calculation leaves out thermal and zero-point expansion."]}, "run_times": {"this_property": ["r²SCAN+rVV10 single point with electric field gradients (42 atoms, 100 k-points): 22 s on 16 vCPUs (AMD EPYC).", "r²SCAN+rVV10 single point (42 atoms, 100 k-points): 31 s on 16 vCPUs (AMD EPYC).", "Together these used 14 vCPU-minutes."]}}